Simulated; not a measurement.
{"formula": "Y2Mn2Ge2C", "space_group": "C2/m", "property": "magnetic moments under pressure", "method": {"name": "r²SCAN, from cells of slightly less and more volume with the shape and atoms relaxed, at 0 K", "program": "dft", "known_error": "In our tests of r²SCAN on three strongly magnetic metals, the net moment's fall with pressure was within 12% of the measured one in two of them, but three times too small in YFe₂, and in 29 crystals whose d ln m/d ln V was 1 or more, another meta-GGA found no magnetic order in half, and typically differed by a factor of two in the rest."}, "notes": ["The remaining notes are on the crystal's structure and ground state.", "r²SCAN can give a metal moments that are too large, or that the real one lacks, and can choose the wrong order."], "structure": {"cell": {"a": 10.975, "b": 3.895, "c": 7.062, "beta": 126.83}, "sites": [["Y", "4i", 0.4358, 0, 0.7146], ["Mn", "4i", 0.1995, 0, 0.0812], ["Ge", "4i", 0.1455, 0, 0.6744], ["C", "2a", 0, 0, 0]], "relaxed_in": "r²SCAN", "starting_structure": "a calculated one from the Open Quantum Materials Database"}, "values": {"log_moment_slope_with_log_volume": 1.13, "hydrostatic_bulk_modulus_GPa": 94.6}, "ground_state": {"method": "r²SCAN", "program": "dft", "energy_above_hull_meV_per_atom": 0, "magnetic_order": "antiferromagnetic"}, "notes_on_the_results": {"notes": ["With 2% less and more volume (steps of 0.02 in ln V), and the shape and atoms relaxed, in the same magnetic order, the pressure changes by +1.97 and −1.81 GPa, which is a bulk modulus of 94.6 GPa. Each 1% of volume changes a by 0.38%, b by 0.24% and c by 0.38%, and the angles too.", "The integral of the spin density's size, which is 1.06 μB per atom, changes by −2.33% when squeezed and by +2.18% when stretched, so d ln m/d ln V is 1.13."]}, "run_times": {"this_property": ["r²SCAN relaxation in a fixed cell, 7 runs (7 atoms, 756 k-points, spin-polarised): from 28 s (1 step) to 61 s (4 steps) on 16 vCPUs (AMD EPYC), summing to 4.8 min."]}}